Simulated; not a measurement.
{"formula": "La8Ir3AuTe4", "space_group": "R-3m", "property": "optical response and colour of a metal", "method": {"name": "r²SCAN+rVV10", "program": "dft", "known_error": "In our tests on 21 metals, its reflectance near 633 nm missed the measured one by 4 percentage points in the median, but by 19 to 28 in copper, TiN and AuAl₂, and in an earlier test by 38 in VN."}, "notes": ["The spectrum is that of independent particles, without local fields or spin–orbit coupling. The free electrons' damping isn't calculated, but taken as 0.1 eV. The transitions between bands are smeared by 0.1 eV, and their lifetimes, which would smooth peaks and dips, are left out.", "A reflectance is a flat surface's at normal incidence, and the colour is that of its mirror reflection in daylight. They and ε are means over polarisations. The film is free-standing and has that mean ε, and the sunlight is AM1.5G. The sphere is far smaller than the wavelength, and a value for a range is a mean over photon energy. The dip is the lowest clear local minimum from 390 to 750 nm, and its place is only rough.", "r²SCAN+rVV10 misplaces the f levels of La, so the transitions from or to them are unreliable.", "The lowest plasmon is taken as the first energy at which ε₁ rises through zero with an ε₂ under 2, or under 5 if that zero is sharp. The strongest peak of energy loss can lie far higher. Over 8 eV ε₁ often grazes zero, so the plasmon can be many eV wide, and another zero could have counted. Its energy hasn't been tested against measurement."], "values": {"unscreened_plasma_energy_of_free_electrons_eV": 2.65, "least_unscreened_plasma_energy_over_polarisations_eV": 2.59, "polarisation_of_plasmon_and_onset": "none, as they are those of the mean ε", "lowest_plasmon_eV": 12.7, "interband_onset_eV": null, "reflectance_percent": {"450 nm": 41, "550 nm": 34, "633 nm": 29, "650 nm": 28}, "permittivity_at_633_nm": {"ε1": 9.0, "ε2": 5.1}, "dip_in_reflectance": {"wavelength_nm": 720, "reflectance_percent": 23}, "interband_ε2": {"0.5 eV": 20, "0.75 eV": 14, "1 eV": 11, "1.25 eV": 11, "1.5 eV": 6.7, "2 eV": 5.4, "3 eV": 16, "5 eV": 8.7}, "colour_CIELAB": {"L*": 65, "a*": -2, "b*": -10, "C*": 10}, "sunlight_absorbed_by_an_opaque_piece_percent": 61, "daylight_through_a_10_nm_film_percent": 46, "width_of_hyperbolic_range_eV": 0.0, "absorption_of_a_small_sphere_in_water_um2_per_um3": {"400 to 700 nm": 8.6, "700 to 1350 nm": 11}, "mean_interband_ε2_from_800_to_2500_nm": 12}, "structure": {"cell": {"a": 8.595, "c": 22.885}, "sites": [["La", "6c", 0, 0, 0.2365], ["La", "18h", 0.1597, 0.8403, 0.0958], ["Ir", "9d", 0.5, 0, 0.5], ["Au", "3b", 0, 0, 0.5], ["Te", "3a", 0, 0, 0], ["Te", "9e", 0.5, 0, 0]], "relaxed_in": "r²SCAN+rVV10", "starting_structure": "a calculated one from the Alexandria database"}, "ground_state": {"method": "r²SCAN+rVV10", "program": "dft", "energy_above_hull_meV_per_atom": 43, "magnetic_order": "none"}, "notes_on_the_results": {"notes": ["The free electrons' plasma energy is 2.65 eV (2.7 across c and 2.6 along c). The mean ε₁ first rises through zero at 1.02 eV, but with an ε₂ of 12 that is too damped to count as a plasmon. The lowest zero that is sharp, or has little loss, is the plasmon at 12.70 eV.", "Up to 8 eV, the mean ε₂ of the transitions between bands has a local peak of 16 at 3.0 eV. It is already over 1 at 0.3 eV, the lowest energy that is looked at, so no onset is given. A clear window, in which it stays under 1 just above the plasmon, is looked for only where the plasmon lies under 5 eV.", "At 633 nm, depending on the polarisation, it reflects 28% across c and 31% along c, a contrast of 3 points.", "Between 0.5 and 5 eV, a small sphere of it in water absorbs with its most prominent peak at 1.53 eV, where its cross-section for each volume is 15 μm² per μm³ and ε is 0.35 + 6.5i for the polarisation that absorbs most. By 5 eV that cross-section has risen further, to 50. The sphere's plasmon needs ε₁ near −3.5 and a small ε₂.", "From 3.60 eV to 3.94 eV, ε₁ is negative for one polarisation and positive for another, and that is the widest of several such stretches. But to count as hyperbolic it has to be larger in size than ε₂ in both, and no such range is 0.05 eV wide. Within that stretch it comes nearest at 3.72 eV, where ε is −1.9 + 12i across c and 4.3 + 12i along c."]}, "run_times": {"this_property": ["r²SCAN+rVV10 single point with independent-particle optics (16 atoms, 5×5×5 k-mesh, 354 bands, k·p interpolation between the k-points): 83 s on 16 vCPUs (AMD EPYC)."]}}